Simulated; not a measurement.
{"formula": "Rb3PbCe2S6", "space_group": "C2/m", "property": "relaxed structure and formation energy", "method": {"name": "r²SCAN+rVV10", "program": "our DFT code", "known_error": "On compounds with a large volume per atom in our tests, it missed measured formation enthalpies by 0.06 eV per atom and volumes by 1.7% on average. Its competing phases and elements may have used any of our builds. Put on one zero, their energies agreed within 0.13 meV per atom in nine of ten, but about one magnetic run in fifty ended in another state."}, "notes": ["A learned potential took the relaxation's first steps, and DFT finished it. No distortion of lower symmetry was looked for, except any that an order of spins or orbitals brings, so the crystal may be unstable against one.", "The values with spin–orbit coupling rest on a further run, with no atom moved and the spins started along c. All the others leave it out. In our tests on six compounds, our DFT code and VASP differed by 0.01 eV per atom on average in the coupling's effect on the formation energy.", "The hull is built from a list of measured and predicted phases of these elements, in the same method. Most of those were relaxed by a learned potential and then loosely by DFT, which in a few left the potential's cell as it was.", "Without spin–orbit coupling, which lowers free atoms of Tl, Pb, Bi and Po, the cohesive energy is too high.", "The states at the Fermi level are averaged over about 0.1 eV.", "A label such as Rb1 counts that element's sites, in the structure's order.", "The formation energy is relative to bcc Rb, fcc Pb, fcc Ce and orthorhombic S₈.", "Our list of phases has no other structure of this formula, so none was compared.", "r²SCAN leaves the 4f electron of trivalent Ce at the Fermi level, which can make an insulator a metal. A partly filled 4f shell has several states in r²SCAN, and a calculation can end in one that is up to 0.1 eV per atom above the lowest.", "r²SCAN+rVV10 can give a metal moments that are too large, or that the real one lacks, and can choose the wrong order.", "The moment on Ce is the spin alone, without the orbital moment, which opposes the spin and is usually larger."], "caution": "Some of these results are doubtful; see the notes after them.", "structure": {"cell": {"a": 7.307, "b": 12.638, "c": 7.937, "beta": 107.8}, "sites": [["Rb", "2a", 0, 0, 0], ["Rb", "4g", 0, 0.3409, 0], ["Pb", "2d", 0, 0.5, 0.5], ["Ce", "4h", 0, 0.1673, 0.5], ["S", "4i", 0.2133, 0, 0.6971], ["S", "8j", 0.2433, 0.3236, 0.7002]], "relaxed_in": "r²SCAN+rVV10", "before_relaxation": {"source": "a calculated one from the Alexandria database", "space_group": "C2/m", "cell": {"a": 7.378, "b": 12.772, "c": 8.02, "beta": 107.84}, "sites": [["Rb", "2a", 0, 0, 0], ["Rb", "4g", 0, 0.3397, 0], ["Pb", "2d", 0, 0.5, 0.5], ["Ce", "4h", 0, 0.1672, 0.5], ["S", "4i", 0.2112, 0, 0.6952], ["S", "8j", 0.2431, 0.3228, 0.6971]]}}, "values": {"formation_energy_eV_per_atom": -1.761, "energy_above_hull_meV_per_atom": 0, "cohesive_energy_eV_per_atom": 4.49, "band_gap_eV": 0.0, "states_at_fermi_level_per_eV_per_atom": 0.9, "unenhanced_sommerfeld_coefficient_mJ_per_K2_per_mol_of_atoms": 2.12, "density_g_per_cm3": 4.46, "volume_Å3_per_atom": 29.08, "magnetic_order": "antiferromagnetic", "kind_of_order_is_decided_in_this_method": false, "net_moment_μB_per_formula_unit": 0.0, "formation_energy_with_spin_orbit_eV_per_atom": -1.741, "band_gap_with_spin_orbit_eV": 0.0, "states_at_fermi_level_with_spin_orbit_per_eV_per_atom": 0.9, "dimensions_of_bonding": 3, "is_polar": false, "nearest_neighbours_Å": {"Ce–S": 2.8, "Pb–S": 2.97, "Rb–S": 3.24}, "neighbours": {"Rb1": "6 S (2 at 3.24 and 4 at 3.38 Å) [RbS₆ octahedron, angles 77 to 103°]", "Rb2": "6 S (2 at 3.28, 2 at 3.34 and 2 at 3.38 Å) [RbS₆ octahedron, angles 76 to 106°]", "Pb": "6 S (2 at 2.97 and 4 at 2.99 Å) [PbS₆ octahedron, angles 83 to 97°]", "Ce": "6 S (4 at 2.80 and 2 at 2.81 Å) [CeS₆ octahedron, angles 82 to 94°]", "S1": "2 Ce at 2.80 Å, 1 Pb at 2.97 Å and 3 Rb (1 at 3.24 and 2 at 3.34 Å)", "S2": "2 Ce at 2.80 and 2.81 Å, 1 Pb at 2.99 Å and 3 Rb (1 at 3.28 and 2 at 3.38 Å)"}, "lowest_mixture_of_other_formulas": [{"formula": "Rb2PbCeS4", "space_group": "P2/m", "share_of_atoms": 0.667, "formation_energy_eV_per_atom": -1.543, "structure_is_from": "Alexandria"}, {"formula": "RbCeS2", "space_group": "R-3m", "share_of_atoms": 0.333, "formation_energy_eV_per_atom": -2.128, "structure_is_from": "the Materials Project"}], "energy_above_that_mixture_meV_per_atom": -23}, "notes_on_the_results": {"notes": ["Through its 6 S, Pb shares edges with 6 Ce. Through its 6 S, Ce shares edges with 3 Pb and 3 Ce. That count leaves out Rb.", "The relaxed crystal is itself among the listed phases, one from Alexandria.", "The magnetic order is undecided, since the states that were compared may fill their orbitals differently.", "Any gap is under 0.05 eV. Its Fermi level lies less than 0.1 eV above a gap of about 0.9 eV, with 2 electrons between them for every 24 atoms, and less than 0.1 eV below a gap of about 0.6 eV, with 2 holes between them for every 24 atoms."]}, "run_times": {"relaxation_and_ground_state": ["The learned potential PET-MAD, first guess at the structure, which DFT may not use (12 atoms): 12 s on 4 vCPUs (Intel Xeon).", "Our DFT code, r²SCAN+rVV10 single point (12 atoms, 3×3×3 k-mesh, spin-polarised): 26 s on 4 vCPUs (Intel Xeon).", "Our DFT code, r²SCAN+rVV10 single point, 14 runs (light settings): from 8 s (12 atoms, 128 k-points, spin-polarised) to 48 s (24 atoms, 60 k-points, spin-polarised) on 16 vCPUs, summing to 4.5 min.", "Our DFT code, r²SCAN+rVV10 relaxation, 4 runs (spin-polarised): from 30 s (12 atoms, 5×5×5 k-mesh, 5 steps) to 5.0 min (24 atoms, 144 k-points, 4 steps) on 16 vCPUs (Intel Xeon), summing to 7.2 min.", "Our DFT code, r²SCAN+rVV10 single point with band energies (24 atoms, 144 k-points, bands at 229 k-points, spin-polarised): 4.2 min on 16 vCPUs (Intel Xeon).", "Our DFT code, r²SCAN+rVV10 single point with density of states (24 atoms, 32 k-points, 256-point k-mesh for the density of states, spin-polarised): 2.0 min on 16 vCPUs (Intel Xeon).", "Our DFT code, r²SCAN+rVV10+SOC single point with density of states (24 atoms, 32 k-points, 256-point k-mesh for the density of states): 2.2 min on 16 vCPUs (AMD EPYC).", "Together these used 5.4 vCPU-hours."]}}